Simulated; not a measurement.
{"formula": "KEuPS4", "space_group": "Pnma", "property": "dielectric response", "method": {"name": "r²SCAN+rVV10 finite displacements for the vibrations and the Born charges, by forces and Berry phases, and HSE06 perturbation theory for the electronic permittivity, at 0 K, in its magnetic order", "program": "dft", "known_error": "In our tests of this method on magnetic insulators in which HSE06 gave a value, most of them with a U, the electronic permittivity was typically 5% from the measured one (12 crystals, whose mean errors reached 10%), and the static one typically 7% (15, many measured at room temperature, whose mean errors reached 21%)."}, "notes": ["Perturbation theory here doesn't take r²SCAN with spin, so the electronic permittivity is HSE06's, on the same structure. In our tests HSE06's electronic permittivity was 5% below the measured one in MnO, but 20 and 51% above it in two compounds of Eu.", "The indices and the reflectance, at normal incidence, hold well below the gap and above the vibrations, and the polarisability is by Clausius and Mossotti's relation. A single permittivity is a mean over directions, and the single index and the reflectance follow from the mean electronic permittivity. The principal indices are listed lowest first, and the birefringence is their spread.", "Tensors have x along a and y in the plane of a and b, and a Born tensor is that of the atom at its site's listed position, with a row for each direction of the field. An element's sites are numbered in the structure's order.", "The listed frequencies are harmonic, at Γ and transverse, with each degenerate set given once, and a negative one is imaginary. Stability away from Γ wasn't calculated.", "The remaining notes are on the crystal's structure and ground state.", "r²SCAN can make the volume of a compound of divalent Eu 5% too small.", "r²SCAN puts europium's filled 4f states too high, so the real gap may be much wider than r²SCAN's.", "r²SCAN+rVV10 can choose the wrong magnetic order, or give one to a crystal that really has none."], "caution": "Some of these results are doubtful; see the notes after them.", "values": {"static_permittivity": null, "electronic_permittivity": 4.0, "ionic_permittivity": null, "refractive_index": 2.0, "principal_refractive_indices": [1.903, 2.042, 2.055], "birefringence": 0.152, "reflectance_below_the_gap": 0.111, "electronic_polarisability_Å3_per_formula_unit": 21.0, "static_permittivity_tensor": null, "electronic_permittivity_tensor": [[3.62, 0, 0], [0, 4.17, 0], [0, 0, 4.22]], "born_charges_e": [{"site": "K", "mean": 1.35, "tensor": [[1.71, 0, -0.06], [0, 1.19, 0], [-0.02, 0, 1.15]]}, {"site": "Eu", "mean": 2.05, "tensor": [[1.27, 0, -0.02], [0, 2.33, 0], [0, 0, 2.55]]}, {"site": "P", "mean": 2.5, "tensor": [[1.74, 0, 0.43], [0, 2.52, 0], [0.22, 0, 3.23]]}, {"site": "S1", "mean": -1.5, "tensor": [[-1.59, 0, -0.22], [0, -1.32, 0], [-0.31, 0, -1.59]]}, {"site": "S2", "mean": -1.53, "tensor": [[-1.38, 0, -0.74], [0, -0.91, 0], [-0.67, 0, -2.31]]}, {"site": "S3", "mean": -1.43, "tensor": [[-0.88, 0.21, -0.04], [0.14, -1.91, 0.48], [-0.11, 0.5, -1.52]]}], "infrared_active_frequencies_cm-1": [-11, 12, 49, 64, 74, 80, 111, 112, 117, 128, 130, 140, 143, 145, 153, 153, 199, 219, 220, 249, 269, 270, 287, 287, 418, 419, 545, 556, 557, 577, 578], "permittivity_that_each_adds": null, "other_optical_frequencies_cm-1": [-7, 31, 48, 49, 52, 54, 66, 70, 75, 76, 78, 80, 89, 102, 103, 104, 111, 111, 118, 119, 128, 132, 135, 137, 140, 141, 152, 159, 161, 201, 208, 209, 219, 219, 247, 248, 248, 269, 271, 284, 285, 421, 422, 542, 542, 543, 543, 543, 565, 579], "highest_polar_longitudinal_frequency_cm-1": 599}, "structure": {"cell": {"a": 16.644, "b": 6.581, "c": 6.42}, "sites": [["K", "4c", 0.2115, 0.25, 0.0181], ["Eu", "4c", 0.4782, 0.25, 0.205], ["P", "4c", 0.4022, 0.25, 0.719], ["S", "4c", 0.0232, 0.25, 0.8465], ["S", "4c", 0.3319, 0.25, 0.4606], ["S", "8d", 0.1212, 0.5012, 0.4002]], "relaxed_in": "r²SCAN+rVV10", "starting_structure": "a measured one from the Crystallography Open Database"}, "ground_state": {"method": "r²SCAN+rVV10", "program": "dft", "energy_above_hull_meV_per_atom": 0, "magnetic_order": "ferromagnetic", "kind_of_order_is_decided_in_this_method": false}, "notes_on_the_results": {"notes": ["Those differ slightly, which adds to the error of any difference between the runs, and can by itself fail a check.", "The static permittivity is too unsure to count as a result. A polar vibration, at 11i cm⁻¹, is too near zero to tell whether the crystal would distort, since for such a vibration a real frequency under 20 cm⁻¹ can't be told from an imaginary one. From the electrons and the real vibrations alone, the static permittivity would be 6.47 along a, 6.41 along b and 8.86 along c, with a mean of 7.25. That leaves out a polar vibration that came out imaginary or at zero, so a real crystal's value may be far higher for a field along that vibration's dipole.", "The lowest optical vibration's kinetic energy is 64% S and 31% Eu, and the highest one's 64% P and 36% S.", "By site, the lowest vibration's kinetic energy is 43% S1, 31% Eu and 15% S3.", "Where the gap without exact exchange is narrow or closed, as it is here, HSE06's electronic permittivity can be far off.", "The structure's symmetry forbids piezoelectricity.", "For comparison, the crystal was relaxed again and calculated wholly in PBEsol, with a U of 8.8 eV on Eu, without dispersion forces. Its volume there is 0.9% larger. Its gap on the k-mesh is then 2.29 eV. That gives a mean electronic permittivity of 4.40 and no firm static one, with the lowest vibration at 14i cm⁻¹. That relaxation, and any run in PBEsol with phonons or Berry phases, count in this record's times, but not in its values.", "The remaining notes are on the crystal's structure and ground state.", "The magnetic order is undecided, since the lowest states are too close to rank with confidence."]}, "run_times": {"this_property": ["r²SCAN+rVV10 finite-difference Γ-point phonons with their ground state (28 atoms, 60 k-points, spin-polarised): 33 min on 16 vCPUs (Intel Xeon).", "r²SCAN+rVV10 single point with Berry-phase polarisation, 27 runs (28 atoms, 108 k-points, spin-polarised): 47 s to 4.1 min each on 16 vCPUs, summing to 74 min.", "HSE06 single point (28 atoms, 12 k-points, spin-polarised): 2.6 min on 16 vCPUs (Intel Xeon).", "HSE06 DFPT permittivity and Born charges with their ground state (28 atoms, 12 k-points, spin-polarised): 77 min on 32 vCPUs (Intel Xeon).", "r²SCAN+rVV10 finite-difference Γ-point phonons with their ground state (28 atoms, 240 k-points, spin-polarised): 3.3 h on 16 vCPUs (Intel Xeon).", "PBEsol+U single point (28 atoms, 18 k-points, spin-polarised): 34 s on 4 vCPUs (AMD EPYC).", "PBEsol+U single point (28 atoms, 60 k-points, spin-polarised): 19 s on 16 vCPUs (AMD EPYC).", "PBEsol+U relaxation (28 atoms, 18 k-points, spin-polarised, 7 steps): 29 s on 16 vCPUs (AMD EPYC).", "PBEsol+U single point with band energies, 3 runs (28 atoms, 60 k-points, spin-polarised): from 18 s (bands at 7 k-points) to 43 s (bands at 36 k-points) on 16 vCPUs (AMD EPYC), summing to 92 s.", "PBEsol+U DFPT Γ-point phonons, permittivity and Born charges with their ground state (28 atoms, 24 k-points, further k-points of its own for the field's response, spin-polarised): 9.2 min on 16 vCPUs (Intel Xeon).", "PBEsol+U DFPT Γ-point phonons with their ground state (28 atoms, 80 k-points, spin-polarised): 4.4 min on 16 vCPUs (AMD EPYC).", "Together these used 128 vCPU-hours."]}}